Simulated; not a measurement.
{"material": "amorphous Ge₂₃Sb₁₇Te₆₀", "family": "chalcogenide glasses", "design": {"Ge": 23, "As": 0, "Sb": 17, "Si": 0, "Ga": 0, "chalcogens": {"Te": 100}}, "nominal_atomic_percent": {"Ge": 23, "Sb": 17, "Te": 60.0}, "method": "A learned potential (a NEP fitted to r²SCAN-D3) cooled 16 melts of about 400 atoms from 1400 K at 0.5 K/ps in LAMMPS. The melts were cooled under 0.1 GPa, which was then released. The densities and neighbours are the potential's, at 300 K, over the 15 that stayed amorphous. The mean coordination counts an atom's neighbours, which lie within 1.18 times the sum of the covalent radii. The neighbours are counted in the same way. The rest are means over small cells, which the potential quenched faster. r²SCAN-D3 in the DFT code relaxed the atoms without spin, in a cell whose volume the potential had set, and HSE06 was run on the result. A gap lies between a cell's highest filled and lowest empty levels at Γ. The gap without tail states leaves about four orbitals per hundred atoms out of each band. The formation energy is from the elements' crystals, with no correction. The quench is many orders of magnitude faster than any real melt's, and the glass has no hydrogen or pores, so a deposited film may be denser or lighter. This composition may crystallise or unmix when it is really melted. In tests r²SCAN-D3 lowered the potential's resting cells by 20 to 75 meV/atom, so the potential's structures are approximate.", "check_against_measurements": {"summary": "This method's density was compared with 44 bulk chalcogenide glasses. It was 5% low on average and 12% low at worst, and a change between any two was off by 4.4% (root mean square). Between like glasses of one series it did no better than keeping the volume of an atom constant. The error follows the composition, for a reason that is unchecked. Ge–As–Se glasses with at most 25% Ge and at least 60% Se were 6 to 10% too light and GeS₂ 12%, while selenides with 33 to 40% Ge were within 2%, glasses with Ga within about 3%, and tellurides 0 to 5% too light. The number density is the same quantity over the known mean mass, so it has the same errors. No deposited film was compared, and nor was any gap, formation energy or coordination number.", "properties": {"density": {"bar": "met", "least_change_taken_as_resolved": "13%"}, "number density": {"bar": "met", "least_change_taken_as_resolved": "13%"}}}, "density_g_per_cm3": {"mean": 5.72, "standard_error": 0.017}, "atoms_per_nm3": {"mean": 30.224, "standard_error": 0.089}, "mean_coordination": {"mean": 3.042, "standard_error": 0.02}, "formation_energy_ev_per_atom": {"mean": 0.017, "standard_error": 0.003}, "r2scan_gap_ev": {"mean": 0.484, "standard_error": 0.075}, "r2scan_gap_without_tail_states_ev": {"mean": 0.933, "standard_error": 0.039}, "hse06_gap_ev": {"mean": 0.696, "standard_error": 0.094}, "hse06_gap_without_tail_states_ev": {"mean": 1.211, "standard_error": 0.043}, "each_glass_density_g_per_cm3": [5.804, 5.737, 5.704, 5.713, 5.825, 5.716, 5.756, 5.719, 5.757, 5.703, 5.617, 5.655, 5.636, 5.636, 5.814], "neighbours": {"Ge": {"Ge": {"number": 0.19, "distance_angstrom": 2.591}, "Sb": {"number": 0.057, "distance_angstrom": 2.802}, "Te": {"number": 3.442, "distance_angstrom": 2.762}}, "Sb": {"Ge": {"number": 0.076, "distance_angstrom": 2.802}, "Sb": {"number": 0.049, "distance_angstrom": 3.042}, "Te": {"number": 3.743, "distance_angstrom": 2.982}}, "Te": {"Ge": {"number": 1.319, "distance_angstrom": 2.762}, "Sb": {"number": 1.061, "distance_angstrom": 2.982}, "Te": {"number": 0.179, "distance_angstrom": 2.966}}}, "small_cells": {"asked": 6, "relaxed": 6, "with_hse06": 6, "whose_relaxation_ended_early": 0, "with_crystalline_order": 0}, "run_times": ["a learned potential's quench at 0.5 K/ps in LAMMPS, 4 melts to a run, 4 runs (400 atoms): 5,783 to 6,894 s each on 4 vCPUs (AMD EPYC).", "a learned potential's quench of 6 small cells in LAMMPS (82 atoms): 272 s on 4 vCPUs (AMD EPYC).", "r²SCAN-D3 relaxation, 6 runs (80 to 83 atoms): 145 to 365 s each on 16 vCPUs (AMD EPYC, Intel Xeon).", "r²SCAN-D3 single point, 6 runs (80 to 83 atoms): 11 to 34 s each on 16 vCPUs (AMD EPYC, Intel Xeon).", "HSE06 single point, 6 runs (80 to 83 atoms): 31 to 51 s each on 16 vCPUs (AMD EPYC, Intel Xeon)."]}